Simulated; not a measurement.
{"formula": "KHC4O4Cl2", "space_group": "P1", "property": "infrared spectrum", "method": {"name": "r²SCAN, from the harmonic vibrations at Γ and the Born charges", "program": "dft", "known_error": "In our tests of r²SCAN on 200 measured infrared and Raman lines of 41 crystals, half of the frequencies were within 1.6% and nine in ten within 7%, soft ones worst, but no intensity was compared with a measurement."}, "notes": ["By symmetry, the optical modes are 69A, seen in both Raman and infrared spectra.", "Only a few kinds of bond are examined in naming a mode's motion, so it may also stretch others.", "The lines are at their harmonic, transverse frequencies. Stability away from Γ wasn't calculated. Intensities are areas, averaged over directions and for a mole of the formula as it's written. A relative one has the largest as 100. Only the main shares of the kinetic energy are given.", "The remaining notes are on the crystal's structure and ground state.", "The gap in r²SCAN is typically 20 to 30% too narrow, by our tests."], "caution": "Some of these results are doubtful; see the notes after them.", "values": {"infrared_active_lines": 69, "strongest_line_cm-1": 1233, "its_intensity_km_per_mol": 2926, "total_intensity_km_per_mol": 12400, "highest_polar_longitudinal_frequency_cm-1": 2132, "lines": [{"frequency_cm-1": 41, "symmetry": "A", "relative_intensity": 0, "raman_active": true, "kinetic_energy": "Cl 53%, O 21%, K 18%", "motion": "turns C₄HO₄Cl₂ groups"}, {"frequency_cm-1": 49, "symmetry": "A", "relative_intensity": 0, "raman_active": true, "kinetic_energy": "Cl 76%", "motion": "shifts C₄HO₄Cl₂ groups"}, {"frequency_cm-1": 66, "symmetry": "A", "relative_intensity": 0, "raman_active": true, "kinetic_energy": "Cl 38%, O 32%, K 16%"}, {"frequency_cm-1": 69, "symmetry": "A", "relative_intensity": 0, "raman_active": true, "kinetic_energy": "K 41%, Cl 25%, O 25%"}, {"frequency_cm-1": 77, "symmetry": "A", "relative_intensity": 0, "raman_active": true, "kinetic_energy": "Cl 49%, O 34%", "motion": "turns C₄HO₄Cl₂ groups"}, {"frequency_cm-1": 83, "symmetry": "A", "relative_intensity": 0, "raman_active": true, "kinetic_energy": "Cl 49%, O 36%", "motion": "turns C₄HO₄Cl₂ groups"}, {"frequency_cm-1": 92, "symmetry": "A", "relative_intensity": 0, "raman_active": true, "kinetic_energy": "Cl 69%, O 15%"}, {"frequency_cm-1": 96, "symmetry": "A", "relative_intensity": 0, "raman_active": true, "kinetic_energy": "O 54%, Cl 21%, K 17%"}, {"frequency_cm-1": 99, "symmetry": "A", "relative_intensity": 0, "raman_active": true, "kinetic_energy": "O 57%, K 24%, Cl 17%", "motion": "bends C₄HO₄Cl₂ groups"}, {"frequency_cm-1": 110, "symmetry": "A", "relative_intensity": 1, "raman_active": true, "kinetic_energy": "K 47%, O 25%, Cl 20%"}, {"frequency_cm-1": 110, "symmetry": "A", "relative_intensity": 0, "raman_active": true, "kinetic_energy": "K 62%, Cl 18%, O 17%"}, {"frequency_cm-1": 112, "symmetry": "A", "relative_intensity": 0, "raman_active": true, "kinetic_energy": "K 46%, Cl 25%, O 22%"}, {"frequency_cm-1": 121, "symmetry": "A", "relative_intensity": 0, "raman_active": true, "kinetic_energy": "O 36%, K 33%, Cl 20%"}, {"frequency_cm-1": 124, "symmetry": "A", "relative_intensity": 0, "raman_active": true, "kinetic_energy": "O 60%, Cl 16%, C 16%"}, {"frequency_cm-1": 127, "symmetry": "A", "relative_intensity": 1, "raman_active": true, "kinetic_energy": "O 39%, K 37%, Cl 16%"}, {"frequency_cm-1": 132, "symmetry": "A", "relative_intensity": 0, "raman_active": true, "kinetic_energy": "O 61%, K 16%, Cl 16%", "motion": "bends C₄HO₄Cl₂ groups"}, {"frequency_cm-1": 145, "symmetry": "A", "relative_intensity": 1, "raman_active": true, "kinetic_energy": "K 45%, O 38%"}, {"frequency_cm-1": 148, "symmetry": "A", "relative_intensity": 0, "raman_active": true, "kinetic_energy": "K 62%, O 26%"}, {"frequency_cm-1": 156, "symmetry": "A", "relative_intensity": 0, "raman_active": true, "kinetic_energy": "O 67%, K 22%", "motion": "bends C₄HO₄Cl₂ groups"}, {"frequency_cm-1": 163, "symmetry": "A", "relative_intensity": 0, "raman_active": true, "kinetic_energy": "O 77%", "motion": "bends C₄HO₄Cl₂ groups"}, {"frequency_cm-1": 185, "symmetry": "A", "relative_intensity": 0, "raman_active": true, "kinetic_energy": "O 62%, Cl 20%", "motion": "bends C₄HO₄Cl₂ groups"}, {"frequency_cm-1": 197, "symmetry": "A", "relative_intensity": 0, "raman_active": true, "kinetic_energy": "O 48%, Cl 36%", "motion": "bends C₄HO₄Cl₂ groups"}, {"frequency_cm-1": 209, "symmetry": "A", "relative_intensity": 0, "raman_active": true, "kinetic_energy": "Cl 54%, O 27%, C 16%", "motion": "bends C₄HO₄Cl₂ groups"}, {"frequency_cm-1": 212, "symmetry": "A", "relative_intensity": 0, "raman_active": true, "kinetic_energy": "Cl 54%, O 36%", "motion": "bends C₄HO₄Cl₂ groups"}, {"frequency_cm-1": 221, "symmetry": "A", "relative_intensity": 0, "raman_active": true, "kinetic_energy": "O 53%, C 30%, Cl 15%", "motion": "bends C₄HO₄Cl₂ groups"}, {"frequency_cm-1": 224, "symmetry": "A", "relative_intensity": 1, "raman_active": true, "kinetic_energy": "O 56%, C 31%", "motion": "bends C₄HO₄Cl₂ groups"}, {"frequency_cm-1": 254, "symmetry": "A", "relative_intensity": 1, "raman_active": true, "kinetic_energy": "Cl 51%, O 36%", "motion": "bends C₄HO₄Cl₂ groups"}, {"frequency_cm-1": 267, "symmetry": "A", "relative_intensity": 1, "raman_active": true, "kinetic_energy": "O 64%, Cl 18%, C 15%", "motion": "bends C₄HO₄Cl₂ groups"}, {"frequency_cm-1": 277, "symmetry": "A", "relative_intensity": 0, "raman_active": true, "kinetic_energy": "Cl 46%, O 41%", "motion": "bends C₄HO₄Cl₂ groups"}, {"frequency_cm-1": 310, "symmetry": "A", "relative_intensity": 0, "raman_active": true, "kinetic_energy": "O 55%, Cl 26%, C 18%", "motion": "bends C₄HO₄Cl₂ groups"}, {"frequency_cm-1": 340, "symmetry": "A", "relative_intensity": 7, "raman_active": true, "kinetic_energy": "O 58%, C 26%", "motion": "bends C₄HO₄Cl₂ groups"}, {"frequency_cm-1": 389, "symmetry": "A", "relative_intensity": 0, "raman_active": true, "kinetic_energy": "O 48%, Cl 38%", "motion": "bends C₄HO₄Cl₂ groups"}, {"frequency_cm-1": 392, "symmetry": "A", "relative_intensity": 0, "raman_active": true, "kinetic_energy": "C 67%, O 27%", "motion": "bends C₄HO₄Cl₂ groups"}, {"frequency_cm-1": 408, "symmetry": "A", "relative_intensity": 0, "raman_active": true, "kinetic_energy": "C 58%, O 34%", "motion": "bends C₄HO₄Cl₂ groups"}, {"frequency_cm-1": 438, "symmetry": "A", "relative_intensity": 1, "raman_active": true, "kinetic_energy": "O 44%, Cl 42%", "motion": "bends C₄HO₄Cl₂ groups"}, {"frequency_cm-1": 457, "symmetry": "A", "relative_intensity": 3, "raman_active": true, "kinetic_energy": "O 51%, Cl 34%", "motion": "bends C₄HO₄Cl₂ groups"}, {"frequency_cm-1": 508, "symmetry": "A", "relative_intensity": 10, "raman_active": true, "kinetic_energy": "O 64%, Cl 17%", "motion": "bends C₄HO₄Cl₂ groups"}, {"frequency_cm-1": 640, "symmetry": "A", "relative_intensity": 3, "raman_active": true, "kinetic_energy": "C 73%, O 23%", "motion": "bends C₄HO₄Cl₂ groups"}, {"frequency_cm-1": 648, "symmetry": "A", "relative_intensity": 0, "raman_active": true, "kinetic_energy": "C 78%, O 20%", "motion": "bends C₄HO₄Cl₂ groups"}, {"frequency_cm-1": 667, "symmetry": "A", "relative_intensity": 10, "raman_active": true, "kinetic_energy": "C 58%, O 34%", "motion": "bends C₄HO₄Cl₂ groups"}, {"frequency_cm-1": 699, "symmetry": "A", "relative_intensity": 0, "raman_active": true, "kinetic_energy": "C 62%, O 27%", "motion": "bends C₄HO₄Cl₂ groups"}, {"frequency_cm-1": 724, "symmetry": "A", "relative_intensity": 6, "raman_active": true, "kinetic_energy": "C 48%, O 38%"}, {"frequency_cm-1": 733, "symmetry": "A", "relative_intensity": 1, "raman_active": true, "kinetic_energy": "C 59%, O 36%", "motion": "bends C₄HO₄Cl₂ groups"}, {"frequency_cm-1": 764, "symmetry": "A", "relative_intensity": 2, "raman_active": true, "kinetic_energy": "O 50%, C 46%", "motion": "bends C₄HO₄Cl₂ groups"}, {"frequency_cm-1": 780, "symmetry": "A", "relative_intensity": 0, "raman_active": true, "kinetic_energy": "C 81%, O 18%", "motion": "bends C₄HO₄Cl₂ groups"}, {"frequency_cm-1": 784, "symmetry": "A", "relative_intensity": 2, "raman_active": true, "kinetic_energy": "C 61%, O 34%", "motion": "bends C₄HO₄Cl₂ groups"}, {"frequency_cm-1": 790, "symmetry": "A", "relative_intensity": 0, "raman_active": true, "kinetic_energy": "C 88%", "motion": "bends C₄HO₄Cl₂ groups"}, {"frequency_cm-1": 882, "symmetry": "A", "relative_intensity": 1, "raman_active": true, "kinetic_energy": "C 73%, O 21%"}, {"frequency_cm-1": 891, "symmetry": "A", "relative_intensity": 0, "raman_active": true, "kinetic_energy": "C 67%, O 28%"}, {"frequency_cm-1": 974, "symmetry": "A", "relative_intensity": 0, "raman_active": true, "kinetic_energy": "C 65%, O 29%", "motion": "stretches C–C"}, {"frequency_cm-1": 982, "symmetry": "A", "relative_intensity": 1, "raman_active": true, "kinetic_energy": "C 60%, O 34%", "motion": "stretches C–C"}, {"frequency_cm-1": 1080, "symmetry": "A", "relative_intensity": 0, "raman_active": true, "kinetic_energy": "C 78%, O 18%", "motion": "stretches C–C"}, {"frequency_cm-1": 1087, "symmetry": "A", "relative_intensity": 2, "raman_active": true, "kinetic_energy": "C 80%, O 19%", "motion": "stretches C–C"}, {"frequency_cm-1": 1102, "symmetry": "A", "relative_intensity": 13, "raman_active": true, "kinetic_energy": "H 89%", "motion": "bends C₄HO₄Cl₂ groups"}, {"frequency_cm-1": 1191, "symmetry": "A", "relative_intensity": 23, "raman_active": true, "kinetic_energy": "H 84%", "motion": "bends C₄HO₄Cl₂ groups"}, {"frequency_cm-1": 1233, "symmetry": "A", "relative_intensity": 100, "raman_active": true, "kinetic_energy": "C 36%, O 32%, H 32%", "motion": "stretches C–O"}, {"frequency_cm-1": 1328, "symmetry": "A", "relative_intensity": 17, "raman_active": true, "kinetic_energy": "C 62%, O 35%", "motion": "stretches C–O"}, {"frequency_cm-1": 1352, "symmetry": "A", "relative_intensity": 1, "raman_active": true, "kinetic_energy": "C 65%, O 33%", "motion": "stretches C–O"}, {"frequency_cm-1": 1373, "symmetry": "A", "relative_intensity": 6, "raman_active": true, "kinetic_energy": "C 58%, O 35%", "motion": "stretches C–O"}, {"frequency_cm-1": 1449, "symmetry": "A", "relative_intensity": 31, "raman_active": true, "kinetic_energy": "H 65%, O 18%, C 17%", "motion": "bends C₄HO₄Cl₂ groups"}, {"frequency_cm-1": 1492, "symmetry": "A", "relative_intensity": 21, "raman_active": true, "kinetic_energy": "C 42%, H 38%, O 20%"}, {"frequency_cm-1": 1553, "symmetry": "A", "relative_intensity": 5, "raman_active": true, "kinetic_energy": "H 60%, C 25%, O 15%", "motion": "bends C₄HO₄Cl₂ groups"}, {"frequency_cm-1": 1595, "symmetry": "A", "relative_intensity": 4, "raman_active": true, "kinetic_energy": "C 94%", "motion": "stretches C–C antisymmetrically"}, {"frequency_cm-1": 1615, "symmetry": "A", "relative_intensity": 3, "raman_active": true, "kinetic_energy": "C 96%", "motion": "stretches C–C"}, {"frequency_cm-1": 1639, "symmetry": "A", "relative_intensity": 16, "raman_active": true, "kinetic_energy": "C 60%, O 26%", "motion": "stretches C–O antisymmetrically"}, {"frequency_cm-1": 1681, "symmetry": "A", "relative_intensity": 4, "raman_active": true, "kinetic_energy": "C 69%, O 27%", "motion": "stretches C–O"}, {"frequency_cm-1": 1720, "symmetry": "A", "relative_intensity": 6, "raman_active": true, "kinetic_energy": "C 62%, O 30%", "motion": "stretches C–O"}, {"frequency_cm-1": 1885, "symmetry": "A", "relative_intensity": 59, "raman_active": true, "kinetic_energy": "H 56%, C 28%, O 16%"}, {"frequency_cm-1": 2087, "symmetry": "A", "relative_intensity": 44, "raman_active": true, "kinetic_energy": "H 82%", "motion": "stretches O–H"}]}, "structure": {"cell": {"a": 5.086, "b": 7.863, "c": 8.936, "alpha": 81.29, "beta": 84.57, "gamma": 89.57}, "sites": [["K", "1a", 0, 0, 0], ["K", "1a", 0.3991, 0.3066, 0.7583], ["H", "1a", 0.2245, 0.6564, 0.8742], ["H", "1a", 0.6985, 0.1508, 0.3627], ["C", "1a", 0.5009, 0.387, 0.1943], ["C", "1a", 0.5196, 0.7957, 0.7498], ["C", "1a", 0.5527, 0.2074, 0.1601], ["C", "1a", 0.6453, 0.5259, 0.1319], ["C", "1a", 0.756, 0.7854, 0.6394], ["C", "1a", 0.8463, 0.1087, 0.6036], ["C", "1a", 0.8855, 0.5167, 0.0202], ["C", "1a", 0.8986, 0.9252, 0.5756], ["O", "1a", 0.4034, 0.6479, 0.7989], ["O", "1a", 0.4471, 0.9336, 0.7876], ["O", "1a", 0.4712, 0.1573, 0.05], ["O", "1a", 0.6738, 0.1043, 0.2592], ["O", "1a", 0.7247, 0.2031, 0.5053], ["O", "1a", 0.9336, 0.1563, 0.7153], ["O", "1a", 0.9537, 0.3736, 0.9892], ["O", "1a", 0.9973, 0.6607, 0.9678], ["Cl", "1a", 0.1684, 0.9119, 0.4482], ["Cl", "1a", 0.2301, 0.3946, 0.3223], ["Cl", "1a", 0.5629, 0.7249, 0.1795], ["Cl", "1a", 0.8376, 0.5851, 0.5934]], "relaxed_in": "r²SCAN", "starting_structure": "a measured one from the Crystallography Open Database"}, "ground_state": {"method": "r²SCAN", "program": "dft", "energy_above_hull_meV_per_atom": 246, "magnetic_order": "none"}, "notes_on_the_results": {"notes": ["The Born charges, as means over directions and each element's atoms, are 1.32 for K, 1.08 for H, 0.99 for C, −1.42 for O and −0.33 for Cl. A line's dipole needn't follow from the mean Born charges, since their principal values run from 0.11 to 3.03 for H, from −1.38 to 3.21 for C, from −3.29 to −0.52 for O and from −0.97 to 0.02 for Cl.", "A proton lies in a short hydrogen bond, which harmonic vibrations describe poorly."]}, "run_times": {"this_property": ["r²SCAN DFPT Γ-point phonons, permittivity and Born charges with their ground state (24 atoms, 30 k-points, further k-points of its own for the field's response): 85 s on 16 vCPUs (AMD EPYC)."]}}